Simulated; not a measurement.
{"formula": "Co2TiSi", "space_group": "Fm-3m", "property": "plasma frequency and Fermi velocity", "method": {"name": "r²SCAN", "program": "The DFT code and BoltzTraP2 26.3.1", "known_error": "In our tests on 28 metals, its plasma frequencies missed the measured ones by 13% in the median and were mostly too high, most of all in the magnets Fe and FeSn, at 1.7 and 2.6 times the measured."}, "notes": ["BoltzTraP2 interpolated the bands from 145 irreducible k-points. The sums over the Fermi surface are at 300 K, without spin–orbit coupling. The plasma frequency is Drude's, unscreened. All electrons are taken to have one mean free path λ, which isn't calculated. Correlations that make electrons heavier are left out.", "These are the figures of the magnetic order that is given, and can change much with that order.", "The remaining notes are on the crystal's structure and ground state.", "r²SCAN can give a metal moments that are too large, or that the real one lacks, and can choose the wrong order."], "structure": {"cell": {"a": 5.714}, "sites": [["Co", "8c", 0.25, 0.25, 0.25], ["Ti", "4a", 0, 0, 0], ["Si", "4b", 0.5, 0.5, 0.5]], "relaxed_in": "r²SCAN", "starting_structure": "a calculated one from the Materials Project"}, "values": {"plasma_frequency_eV": 2.99, "rms_fermi_velocity_1e5_m_per_s": 4.48, "resistivity_times_mean_free_path_1e-16_ohm_m2": 25.0, "spin_polarisation_of_current_percent": 100}, "ground_state": {"method": "r²SCAN", "program": "dft", "energy_above_hull_meV_per_atom": 0, "magnetic_order": "ferromagnetic"}, "notes_on_the_results": {"notes": ["The mean plasma frequency is 2.99 eV for the majority spin and 0.00 eV for the minority spin, which add in squares. In these sums the two spins have 0.20 and 0.00 states per eV and atom. With one relaxation time, the current's spin polarisation is 100%, in favour of the majority spin."]}, "run_times": {"this_property": ["r²SCAN single point with band energies, 3 runs (4 atoms, 17×17×17 k-mesh, spin-polarised): from 18 s (bands at 145 k-points) to 23 s (bands at 72 k-points) on 4 vCPUs (AMD EPYC), summing to 63 s.", "BoltzTraP2, band interpolation and Boltzmann transport, 2 runs (4 atoms, 3 bands): 6 s (72 irreducible k-points) and 6 s (145 irreducible k-points) on 4 vCPUs (Intel Xeon).", "Together these used 5.0 vCPU-minutes."]}}